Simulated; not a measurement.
{"material": "amorphous SiO₂/largely crystalline HfO₂ with an oxide layer of 75% Al and 25% V", "family": "dipole layers between amorphous silica and largely crystalline hafnia", "design": {"dopant": "V", "codopant": "Al", "share": 75}, "added_cations_1e14_per_cm2": {"Al": 5.44, "V": 1.81}, "method": "Learned potentials made this structure. NEP89 quenched the two films, and PET-MAD relaxed them, and then, with every mass set to 25 u, melted the middle of the stack at 5000 K, held it at 3200 K for 4.5 ps, cooled it to 1400 K in 9 ps and then to 100 K, and relaxed it. r²SCAN at 500 eV (PAW, Γ point, dipole correction) then relaxed it for up to 12 steps, towards 0.12 eV/Å. Atoms tagged 0 stayed where the potentials put them, and those tagged 2 moved as one body. The undoped stacks' and crystalline oxides' values were calculated beforehand in the DFT code, with the same PAW files. A threshold shift is the vacuum step of a blank, which is the same stack with a layer of HfO₂, less this stack's.", "check_against_measurements": "This method missed its check: for six elements, differences between mean shifts were 0.32 V off, where 0.25 was allowed and predicting no change gives 0.44. That supports a large change's direction, and not its size. The other quantities are unchecked. Measured with Al alone, in other stacks: +40 mV for each 10¹⁴/cm² (Suarez-Segovia et al., IEEE Electron Device Letters), and +0.12 V for 0.56 nm of its oxide (Zheng et al., IEEE Transactions on Electron Devices, 2022). No measured shift was compared for V.", "limits": "There is no silicon channel, gate metal or fixed charge, and the layer was put at the interface by hand. The potentials have no explicit long-range electrostatics. PET-MAD's energies favour large dipoles more than r²SCAN's do, so it probably exaggerates differences between layers. The slab's free faces can set its gap. The melt's height is fixed by an assumed volume for each oxide, which the added thickness mostly repeats.", "note": "This is one small glass. Its step scatters from glass to glass by 0.6 to 1.2 V, depending on the layer, so only the mean of many is a prediction. A state's shares are as the DFT code divides it among the atoms, and another division would give other shares.", "zero_of_the_shifts": "The blank only adds HfO₂ to HfO₂, which should shift nothing, yet its vacuum step lies 0.26 ± 0.05 V from that of the stack with no layer, for an unknown cause. So the zero of these shifts is unsure by about that much, and those from the blank were mostly more negative than the measured ones.", "threshold_shift_of_all_cells_V": {"mean": 0.284, "standard_error": 0.077, "cells": 127, "mean_from_the_stack_with_no_layer": 0.555}, "r2SCAN": {"vacuum_step_hafnia_less_silica_eV": -1.293, "slab_gap_eV": 1.732, "highest_filled_state_shares": {"O": 0.94, "Si": 0.0, "Hf": 0.05, "Al": 0.0, "V": 0.0}, "lowest_empty_state_shares": {"O": 0.26, "Si": 0.0, "Hf": 0.02, "Al": 0.01, "V": 0.71}, "threshold_shift_V": -0.122, "largest_force_left_eV_per_angstrom": 0.554, "dopants": {"Al": {"effective_coordination_number": 4.05, "oxygen_bond_angstrom": 1.779, "share_of_its_oxygens_on_Si": 0.4, "share_of_its_oxygens_on_Hf": 0.45}, "V": {"effective_coordination_number": 3.91, "oxygen_bond_angstrom": 1.73, "share_of_its_oxygens_on_Si": 0.0, "share_of_its_oxygens_on_Hf": 0.5}}, "Si_O_Si_bridges": 42, "oxygens_on_one_Si": 12, "O_O_bonds": 0}, "structure_from_the_learned_potentials": {"cell_angstrom": [10.5, 10.5, 29.0], "elements": "O O O O O Si Si O Si Si Si O Si Si O O O Si O Si Si O O Si Si Si O O O O O Si O O O O O O O O Si O O O Si O O O O O O O O Si O O O Si Si O Si Si Si O Si O Si O O O O O Hf O O O Hf O Hf O O O O O O O Hf O O O Hf Hf O O O O Hf O O O O O O Hf Hf O Hf O Hf O O Hf O O Hf Hf O O Hf O Hf O Hf O Hf O Hf O O Hf O Hf O O Hf O O O O O O O Hf Hf Al O O O Al O V Al O O O V O O O Al O Al Al O O O", "tags": "1010110000001111001011010011000100110011101000010101110010110100101101102112222212121122122122212121111111122221112221122112111222121212212112111111111111111111111111", "positions_angstrom": [[9.362, 7.579, 10.495], [6.463, 9.793, 5.378], [9.14, 6.005, 12.71], [7.145, 3.904, 5.758], [4.623, 7.748, 11.028], [9.268, 0.88, 9.104], [5.062, 9.721, 6.216], [4.737, 3.018, 6.302], [2.286, 0.317, 6.295], [1.471, 7.931, 7.564], [6.609, 5.971, 8.651], [3.157, 4.156, 8.031], [1.678, 5.096, 12.032], [9.708, 6.14, 11.144], [1.127, 8.225, 9.18], [6.289, 9.708, 14.8], [5.326, 6.929, 8.276], [5.747, 4.28, 6.493], [0.972, 10.397, 14.157], [3.699, 2.698, 7.491], [0.047, 8.728, 10.303], [2.474, 4.513, 10.741], [3.79, 0.089, 5.659], [4.314, 5.189, 13.5], [8.681, 3.822, 6.326], [6.807, 9.943, 8.645], [9.798, 10.082, 9.876], [3.814, 10.348, 10.209], [4.597, 8.189, 6.106], [6.177, 4.528, 8.044], [0.676, 4.201, 8.67], [3.743, 1.505, 10.076], [8.748, 3.639, 7.946], [8.982, 10.395, 5.438], [0.804, 6.261, 11.335], [6.708, 6.091, 10.24], [1.889, 9.407, 7.007], [8.011, 6.479, 7.93], [9.688, 2.252, 9.878], [7.649, 0.805, 8.998], [2.133, 3.795, 9.316], [4.516, 2.015, 8.71], [5.279, 5.446, 12.241], [9.978, 0.842, 7.654], [9.97, 1.032, 6.039], [5.452, 10.163, 7.755], [8.366, 7.775, 5.615], [0.67, 4.185, 12.898], [2.732, 6.909, 7.312], [0.584, 9.092, 11.807], [0.962, 0.732, 5.431], [9.116, 8.932, 13.72], [4.295, 2.045, 11.47], [0.336, 9.095, 13.415], [9.45, 2.54, 5.679], [2.49, 1.681, 7.169], [6.853, 7.596, 12.382], [7.912, 9.303, 5.956], [4.893, 9.362, 10.956], [6.301, 9.419, 10.095], [9.066, 6.73, 6.67], [5.858, 6.747, 11.467], [4.341, 6.862, 6.966], [4.889, 5.607, 6.062], [4.825, 9.95, 14.158], [9.337, 5.275, 5.988], [9.712, 3.732, 9.222], [4.937, 9.813, 12.535], [0.046, 7.358, 7.0], [2.774, 5.776, 13.066], [9.247, 4.836, 10.318], [7.828, 9.237, 7.59], [9.625, 9.396, 22.082], [9.835, 8.771, 19.108], [6.288, 2.492, 16.017], [0.238, 0.646, 21.803], [6.957, 7.645, 23.174], [5.805, 2.396, 23.613], [4.366, 2.394, 22.093], [2.997, 9.387, 23.555], [1.872, 9.487, 19.399], [0.553, 5.896, 23.619], [8.418, 1.021, 14.936], [5.806, 5.899, 23.613], [9.365, 5.779, 19.999], [4.425, 9.533, 19.901], [6.958, 4.146, 23.179], [2.996, 5.89, 23.567], [1.035, 1.865, 16.425], [0.239, 4.144, 21.806], [9.622, 2.396, 22.085], [2.942, 7.795, 19.509], [2.96, 0.644, 21.608], [5.486, 4.144, 21.797], [2.997, 2.386, 23.572], [3.89, 5.797, 19.893], [9.624, 5.896, 22.082], [1.398, 4.301, 17.956], [0.554, 2.393, 23.622], [6.915, 4.751, 17.449], [9.243, 4.051, 17.784], [4.147, 2.36, 19.873], [3.617, 0.971, 17.502], [2.891, 4.016, 19.4], [5.312, 2.231, 17.764], [10.204, 5.228, 15.507], [6.038, 9.008, 18.527], [5.487, 7.642, 21.787], [4.368, 5.892, 22.092], [2.963, 7.632, 21.607], [8.244, 2.4, 23.551], [5.46, 5.847, 18.331], [1.024, 9.637, 16.83], [1.413, 6.641, 19.296], [1.706, 7.641, 23.192], [1.704, 4.141, 23.198], [8.213, 4.146, 21.594], [6.968, 7.336, 17.718], [8.29, 5.978, 16.65], [8.213, 0.65, 21.594], [6.954, 0.646, 23.176], [9.312, 2.462, 19.914], [2.13, 0.467, 15.698], [8.244, 9.396, 23.543], [0.134, 2.652, 18.08], [6.766, 2.56, 19.205], [2.921, 0.627, 19.453], [2.961, 4.134, 21.614], [0.554, 9.394, 23.62], [4.37, 9.392, 22.085], [8.38, 3.7, 14.283], [1.706, 0.642, 23.194], [6.537, 5.556, 19.879], [0.241, 7.646, 21.798], [8.015, 4.276, 19.454], [5.806, 9.396, 23.606], [8.245, 5.9, 23.546], [1.612, 2.218, 19.423], [8.215, 7.644, 21.591], [4.436, 7.667, 18.132], [9.986, 6.728, 17.492], [5.484, 0.646, 21.791], [7.878, 0.892, 19.466], [2.794, 7.246, 14.816], [8.171, 7.342, 13.421], [8.752, 9.224, 16.498], [3.643, 9.086, 14.948], [2.18, 6.536, 16.446], [0.778, 5.623, 16.885], [6.377, 0.397, 17.93], [7.381, 2.352, 14.678], [8.035, 9.813, 14.973], [4.032, 0.924, 14.359], [4.317, 4.063, 17.942], [7.809, 6.771, 14.981], [9.994, 9.598, 17.605], [4.535, 6.21, 14.716], [7.352, 9.505, 19.837], [9.495, 0.714, 18.102], [4.637, 2.158, 13.142], [4.164, 3.654, 13.842], [9.817, 4.682, 13.905], [10.24, 7.034, 19.205], [2.266, 2.208, 9.766], [6.401, 1.985, 13.355], [1.03, 7.782, 14.025]]}, "structure_after_r2SCAN": {"cell_angstrom": [10.5, 10.5, 29.0], "elements": "O O O O O Si Si O Si Si Si O Si Si O O O Si O Si Si O O Si Si Si O O O O O Si O O O O O O O O Si O O O Si O O O O O O O O Si O O O Si Si O Si Si Si O Si O Si O O O O O Hf O O O Hf O Hf O O O O O O O Hf O O O Hf Hf O O O O Hf O O O O O O Hf Hf O Hf O Hf O O Hf O O Hf Hf O O Hf O Hf O Hf O Hf O Hf O O Hf O Hf O O Hf O O O O O O O Hf Hf Al O O O Al O V Al O O O V O O O Al O Al Al O O O", "tags": "1010110000001111001011010011000100110011101000010101110010110100101101102112222212121122122122212121111111122221112221122112111222121212212112111111111111111111111111", "positions_angstrom": [[9.425, 7.583, 10.42], [6.463, 9.793, 5.378], [9.327, 6.113, 12.633], [7.145, 3.904, 5.758], [4.637, 7.726, 11.005], [9.254, 0.89, 9.095], [5.062, 9.721, 6.216], [4.737, 3.018, 6.302], [2.286, 0.317, 6.295], [1.471, 7.931, 7.564], [6.609, 5.971, 8.651], [3.157, 4.156, 8.031], [1.827, 5.181, 11.964], [9.831, 6.161, 11.062], [1.171, 8.24, 9.145], [6.457, 9.787, 14.604], [5.326, 6.929, 8.276], [5.747, 4.28, 6.493], [1.16, 10.533, 13.8], [3.699, 2.698, 7.491], [0.079, 8.749, 10.222], [2.598, 4.528, 10.698], [3.79, 0.089, 5.659], [4.373, 5.24, 13.532], [8.681, 3.822, 6.326], [6.807, 9.943, 8.645], [9.781, 10.083, 9.849], [3.802, 10.334, 10.156], [4.597, 8.189, 6.106], [6.177, 4.528, 8.044], [0.676, 4.201, 8.67], [3.733, 1.495, 10.052], [8.748, 3.639, 7.946], [8.982, 10.395, 5.438], [0.931, 6.278, 11.188], [6.71, 6.053, 10.235], [1.889, 9.407, 7.007], [8.011, 6.479, 7.93], [9.677, 2.253, 9.881], [7.636, 0.812, 8.998], [2.146, 3.801, 9.308], [4.516, 2.015, 8.71], [5.423, 5.557, 12.363], [9.978, 0.842, 7.654], [9.97, 1.032, 6.039], [5.452, 10.163, 7.755], [8.366, 7.775, 5.615], [0.84, 4.29, 12.86], [2.732, 6.909, 7.312], [0.738, 9.077, 11.654], [0.962, 0.732, 5.431], [9.28, 9.038, 13.514], [4.332, 2.048, 11.409], [0.489, 9.18, 13.242], [9.45, 2.54, 5.679], [2.49, 1.681, 7.169], [6.97, 7.707, 12.227], [7.912, 9.303, 5.956], [4.891, 9.341, 10.874], [6.31, 9.374, 10.057], [9.066, 6.73, 6.67], [5.925, 6.792, 11.45], [4.341, 6.862, 6.966], [4.889, 5.607, 6.062], [4.984, 10.007, 14.003], [9.337, 5.275, 5.988], [9.714, 3.727, 9.218], [5.029, 9.837, 12.406], [0.046, 7.358, 7.0], [2.901, 5.896, 13.006], [9.285, 4.85, 10.306], [7.828, 9.237, 7.59], [9.749, 9.32, 21.514], [9.865, 9.048, 19.132], [6.501, 2.58, 15.683], [0.362, 0.571, 21.235], [7.08, 7.57, 22.605], [5.929, 2.32, 23.044], [4.49, 2.319, 21.525], [3.121, 9.312, 22.987], [1.922, 9.39, 18.715], [0.677, 5.821, 23.05], [8.592, 1.138, 14.606], [5.93, 5.824, 23.044], [9.416, 5.809, 19.47], [4.44, 9.448, 19.34], [7.081, 4.071, 22.61], [3.12, 5.815, 22.998], [1.202, 1.998, 16.003], [0.362, 4.069, 21.238], [9.746, 2.321, 21.517], [3.007, 7.688, 18.827], [3.084, 0.569, 21.039], [5.609, 4.069, 21.228], [3.121, 2.311, 23.003], [3.953, 5.767, 19.289], [9.748, 5.821, 21.513], [1.606, 4.356, 17.592], [0.677, 2.318, 23.054], [7.16, 4.802, 16.983], [9.507, 4.23, 17.373], [4.33, 2.22, 19.313], [3.732, 0.88, 17.035], [3.103, 3.925, 18.879], [5.448, 2.135, 17.38], [10.503, 5.604, 15.413], [6.111, 9.01, 17.985], [5.611, 7.567, 21.219], [4.492, 5.817, 21.524], [3.087, 7.557, 21.039], [8.368, 2.324, 22.982], [5.611, 5.818, 17.773], [1.079, 9.736, 16.349], [1.343, 6.612, 18.833], [1.829, 7.566, 22.624], [1.828, 4.066, 22.63], [8.337, 4.07, 21.025], [7.121, 7.358, 17.374], [8.524, 6.158, 16.381], [8.337, 0.575, 21.025], [7.078, 0.571, 22.608], [9.461, 2.442, 19.367], [2.302, 0.598, 15.341], [8.368, 9.321, 22.975], [0.292, 2.725, 17.654], [6.958, 2.472, 18.724], [2.975, 0.513, 18.944], [3.085, 4.058, 21.046], [0.678, 9.318, 23.051], [4.494, 9.317, 21.516], [8.645, 3.899, 14.26], [1.83, 0.567, 22.626], [6.58, 5.464, 19.378], [0.365, 7.571, 21.23], [8.12, 4.254, 18.938], [5.929, 9.32, 23.038], [8.369, 5.824, 22.977], [1.778, 2.182, 18.931], [8.339, 7.568, 21.022], [4.602, 7.628, 17.57], [10.058, 7.259, 17.286], [5.607, 0.571, 21.223], [8.064, 0.775, 18.928], [2.88, 7.365, 14.819], [8.324, 7.472, 13.215], [8.867, 9.308, 16.25], [3.804, 9.139, 14.772], [2.292, 6.951, 16.582], [0.904, 5.934, 17.022], [6.583, 0.37, 17.37], [7.61, 2.522, 14.403], [8.2, 9.944, 14.741], [4.261, 1.001, 14.195], [4.522, 3.985, 17.42], [7.924, 6.905, 14.749], [10.196, 9.497, 17.31], [4.516, 6.158, 14.845], [7.271, 9.504, 19.397], [9.774, 0.68, 17.653], [4.827, 2.274, 13.018], [4.202, 3.692, 13.765], [10.058, 4.894, 13.885], [10.226, 7.299, 19.088], [2.256, 2.212, 9.765], [6.606, 2.29, 13.056], [1.183, 7.904, 13.932]]}, "run_times": ["melt and quench of 2 cells with the learned potential PET-MAD, 64 runs (166 atoms): 2,394 to 5,449 s each on 4 vCPUs (AMD EPYC, Intel Xeon).", "r²SCAN relaxation, 128 runs (166 atoms): 111 to 646 s each on 16 vCPUs (AMD EPYC, Intel Xeon).", "HSE06 single point, 4 runs (166 atoms): 408 to 1,117 s each on 16 vCPUs (AMD EPYC, Intel Xeon)."]}